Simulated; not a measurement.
{"formula": "La2Pd3ZnP4", "space_group": "P-4m2", "property": "Bader charges", "method": {"name": "r²SCAN, with Bader's analysis of the density", "program": "our DFT code", "known_error": "In our tests on over 100 crystals, our DFT code's and VASP's mean charges of an element differed by 0.01 e in the median, and by about 0.3 e at most, in perchlorates, where our DFT code's match a calculation with all the electrons."}, "notes": ["Sites are numbered by element in the order of the structure's list, and are given only where an element's atoms differ by 0.05 e or more.", "A Bader charge is not an oxidation state: in a salt it's usually smaller, and in an alloy it also counts how the atoms share the space.", "Our own script averages the atoms' charges, and gives any maximum of the density on a bond between two like atoms of a non-metal or metalloid to those atoms.", "Electrons between the atoms, as in an electride, count as an atom's unless the density has a maximum there."], "values": {"mean_charges_e": {"La": 1.64, "Pd": -0.37, "Zn": 0.47, "P": -0.66}, "charges_of_unlike_sites_e": {"P1": -0.43, "P2": -0.43, "P3": -0.89}, "mean_basin_volumes_Å3": {"La": 20.9, "Pd": 17.6, "Zn": 13.4, "P": 18.5}}, "structure": {"cell": {"a": 4.342, "c": 9.637}, "sites": [["La", "2g", 0, 0.5, 0.2589], ["Pd", "1a", 0, 0, 0], ["Pd", "2g", 0, 0.5, 0.6112], ["Zn", "1b", 0.5, 0.5, 0], ["P", "1c", 0.5, 0.5, 0.5], ["P", "1d", 0, 0, 0.5], ["P", "2g", 0, 0.5, 0.8653]], "relaxed_in": "r²SCAN", "starting_structure": "a calculated one from the Alexandria database"}, "ground_state": {"method": "r²SCAN", "program": "our DFT code", "energy_above_hull_meV_per_atom": 85, "magnetic_order": "none"}, "run_times": {"this_property": ["Our DFT code, r²SCAN single point with Bader charges (10 atoms, 486 k-points): 34 s on 4 vCPUs (AMD EPYC)."]}}